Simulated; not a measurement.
{"formula": "LaMg6Sn2", "space_group": "P4/mmm", "property": "Bader charges", "method": {"name": "r²SCAN, with Bader's analysis of the density", "program": "our DFT code", "known_error": "In our tests on over 100 crystals, our DFT code's and VASP's mean charges of an element differed by 0.01 e in the median, and by about 0.3 e at most, in perchlorates, where our DFT code's match a calculation with all the electrons."}, "notes": ["Sites are numbered by element in the order of the structure's list, and are given only where an element's atoms differ by 0.05 e or more.", "A Bader charge is not an oxidation state: in a salt it's usually smaller, and in an alloy it also counts how the atoms share the space.", "Our own script averages the atoms' charges, and gives any maximum of the density on a bond between two like atoms of a non-metal or metalloid to those atoms.", "Electrons between the atoms, as in an electride, count as an atom's unless the density has a maximum there.", "The values leave out spin–orbit coupling."], "structure": {"cell": {"a": 4.528, "c": 10.937}, "sites": [["La", "1a", 0, 0, 0], ["Mg", "1b", 0, 0, 0.5], ["Mg", "1d", 0.5, 0.5, 0.5], ["Mg", "4i", 0, 0.5, 0.2957], ["Sn", "2h", 0.5, 0.5, 0.1308]], "relaxed_in": "r²SCAN", "starting_structure": "a calculated one from the Alexandria database"}, "values": {"mean_charges_e": {"La": 1.43, "Mg": 0.51, "Sn": -2.24}, "charges_of_unlike_sites_e": {"Mg1": -0.49, "Mg2": -0.36, "Mg3": 0.98}, "mean_basin_volumes_Å3": {"La": 26.5, "Mg": 17.8, "Sn": 45.5}}, "ground_state": {"method": "r²SCAN", "program": "our DFT code", "energy_above_hull_meV_per_atom": 48, "magnetic_order": "none"}, "run_times": {"this_property": ["Our DFT code, r²SCAN single point with Bader charges (9 atoms, 384 k-points): 19 s on 4 vCPUs (AMD EPYC)."]}}